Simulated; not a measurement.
{"property": "hyperfine couplings of a paramagnetic defect, as ESR and ENDOR would see them", "host": "SiGe, ordered as zinc blende (the real alloy is random)", "formula": "SiGe", "defect": "an interstitial vanadium (V, which isn't a vacancy)", "symbol": "V_i", "charge": 0, "spin_S": "1/2", "method": "Every coupling is calculated by DFT, and not measured, in the plane-wave PAW program VASP 6.6.1 (a patched build), with the tensors as in Szász, Hornos, Marsman and Gali (Phys. Rev. B 88, 075202). Each is under its method's name: the screened hybrid HSE06; DD-PBE0, an unscreened hybrid with a share of 1/ε∞ = 0.081 of exact exchange (with ε∞ from HSE06 in our DFT code); the meta-GGA r²SCAN; or the GGA PBEsol. With less exact exchange a trapped carrier tends to spread further. The cell has 216 sites, on r²SCAN's lattice from our DFT code, with the Γ point alone, a cutoff of 400 eV and the PAW files Ge_GW, Si_GW and V_pv. The starting structure and the spin came from an earlier search over sites, shapes and spins, in r²SCAN and HSE06 in our DFT code. HSE06 relaxed it at that spin, aiming at forces under 0.05 eV/Å. Each method was then made self-consistent at that one structure and spin, from HSE06's orbitals. To show the one k-point's error, which is probably smaller in the hybrids, PBEsol was also run on a 2×2×2 Monkhorst–Pack mesh. The contact term includes VASP's perturbative term for the core's polarisation at V, which VASP finds with a GGA's potential in every method. It leaves out the frozen core's polarisation at Ge and Si. No quadrupole coupling is given for Ge, as the field gradient there depends too much on the PAW file or on spin–orbit coupling. The calculation is scalar-relativistic, with no spin–orbit coupling, and so has no g shift and no orbital term. It has no vibrations either. Nuclear spins, moments and abundances are from EasySpin's table, after Stone (IAEA INDC(NDS)-0658 and 0650). For V the quadrupole moment is from Stone's later table (INDC(NDS)-0833).", "lab_check": "For transition-metal guests' own nuclei, the method missed its check against 28 measured couplings: HSE06's median error in a coupling's size was 39%, with 8 within 30%. DD-PBE0's was 39%, r²SCAN's 51% and PBEsol's 48%. Even the 16 d³ and d⁵ ions of V to Fe, which have little orbital moment, were all too small in size in HSE06, by 30 to 57%. The 5 d⁷ and d⁸ ions of Co, Ni and Cu, whose orbital term is left out, were all too large, by 15 to 216%. For nuclei other than transition-metal guests' own, the method passed its check against 73 measured couplings of 45 centres: HSE06's median error in a coupling's size was 7%, with 65 within 30%. DD-PBE0's was 7%, r²SCAN's 10% and PBEsol's 19%. HSE06's median error in 16 measured quadrupole couplings' sizes was 8%, and 58 of 71 centres had the point group of their source's model. Signs weren't checked, and many of the measured values were read from abstracts or from others' tables. Another 8 measured centres have no finished calculation.", "known_error": "In tests in HSE06 on a few centres, the largest coupling of the atom with the most spin changed by up to 7% in a cell twice as large (5 centres, in SiC, AlN, Si₃N₄ and HfO₂), by up to 3% with a higher cutoff and finer grids (9 centres), and by under 1% when relaxed further (10). In the first two of those tests, weaker couplings changed by up to 11% and 6%. All of those were at the Γ point. For five more centres in smaller cells of InGaZnO₄, In₂O₃ and ZnO, three of them at a mean-value point, the higher cutoff and finer grids changed none by over 4%. In narrower gaps the spin reaches further, and the errors are larger: for Se⁺ in Si, in PBEsol, 512 sites on a mesh changed the nearest Si's coupling by about 20%, and a weaker one by over a factor of two. Each PAW file was tested on a few small radicals or free ions, against all-electron X2C in PySCF in the same functional, with the coupling's operator by our own code. Each isotope below has VASP's error in a for the worst test with s-like spin, and for the worst with pure p or d spin, whose a comes from polarisation alone, where there was such a test. Those errors are percentages of the all-electron HSE06 value, and a positive one lies on the side away from zero. With p or d spin, much of r²SCAN's and PBEsol's difference from HSE06 in a is this error in the core's treatment, so b and the atoms' spins compare the functionals more fairly. The field gradients weren't tested in that way. Quadrupole couplings of B, Zn, Ga, Ge and In may be somewhat off. Searching 47 defects again, with three times the random moves, found a state that was over 0.1 eV lower at 5 of their 154 stable charges (3%), all in oxides.", "definitions": "Couplings are for H = S·A·I, with the state's whole spin S, and include the sign of the isotope's magnetic moment. The isotropic part a is the contact term. The axial part b is half of the dipolar principal value of largest size, so an axial tensor has a + 2b along its axis and a − b across it. At g = 2, 28.0 MHz splits a line by 1 mT. Vzz is the electric field gradient's principal value of largest size, and η is |Vxx − Vyy|/|Vzz|. In the methods other than HSE06, b and Vzz are from the principal values whose axes lie nearest to HSE06's. An atom's spin is the net spin, in electrons, of all the space that is nearer to it than to any other atom, so a vacancy's is shared among its neighbours. The parts by angular momentum are those within its PAW sphere, which misses much of a diffuse orbital and can take in some of a neighbour's. Places are in Å from the defect's middle. They and the axes are in the Cartesian frame of the primitive cell below. A small v is a vacancy.", "notes": ["Another state, with S = 5/2, was relaxed too, and in HSE06 lies 0.03 eV above this one, which is too close to tell which is the ground state.", "Spin lies in the d shell of V. Except in high-spin d⁵ and octahedral d³, the missing orbital term can change its couplings by up to a factor of three, or even their sign."], "structure_in_HSE06": {"in_words": "One V lies between the sites, with 4 Si at 2.42 to 2.53 Å and 6 Ge at 2.78 to 2.85 Å.", "atoms_as_element_x_y_z_spin": ["V 0.00 0.00 0.00 1.25", "Si 1.40 -1.40 1.38 -0.01", "Si -1.38 -1.41 -1.41 -0.01", "Si 1.41 1.38 -1.42 -0.01", "Si -1.46 1.46 1.47 0.00", "Ge -0.03 2.78 0.03 0.03", "Ge -2.78 0.03 0.03 0.03", "Ge -0.03 0.03 2.79 0.03", "Ge 2.84 0.01 0.00 -0.02", "Ge -0.01 -2.85 0.00 -0.02", "Ge 0.00 0.01 -2.85 -0.02"]}, "spin_on_all_atoms_by_element": {"HSE06": {"Ge": -0.04, "Si": -0.21, "V": 1.25}, "DD-PBE0": {"Ge": 0.13, "Si": -0.03, "V": 0.9}, "r²SCAN": {"Ge": 0.1, "Si": -0.12, "V": 1.02}, "PBEsol": {"Ge": 0.22, "Si": 0.08, "V": 0.7}, "PBEsol on the mesh": {"Ge": 0.18, "Si": 0.06, "V": 0.76}}, "isotopes": {"⁵¹V": {"I": "7/2", "γ/2π_MHz/T": 11.213, "Q_barn": -0.052, "natural_abundance_percent": 99.75, "tests_on_radicals": {"with pure d spin": {"all_electron_a_in_HSE06_MHz": -278, "VASP's_error_percent": {"HSE06": 1, "PBEsol": 5}}}}, "²⁹Si": {"I": "1/2", "γ/2π_MHz/T": -8.465, "natural_abundance_percent": 4.6832, "tests_on_radicals": {"with s-like spin": {"all_electron_a_in_HSE06_MHz": -416, "VASP's_error_percent": {"HSE06": 1, "r²SCAN": -5, "PBEsol": 2}}, "with pure p spin": {"all_electron_a_in_HSE06_MHz": -145, "VASP's_error_percent": {"HSE06": 3, "r²SCAN": -15, "PBEsol": 8}}, "VASP's_error_in_b_in_HSE06_percent": -1}}, "⁷³Ge": {"I": "9/2", "γ/2π_MHz/T": -1.49, "Q_barn": -0.19, "natural_abundance_percent": 7.73, "tests_on_radicals": {"with s-like spin": {"all_electron_a_in_HSE06_MHz": -209, "VASP's_error_percent": {"HSE06": 1, "r²SCAN": -2, "PBEsol": 1}}, "with pure p spin": {"all_electron_a_in_HSE06_MHz": -60.2, "VASP's_error_percent": {"HSE06": -3, "r²SCAN": -14, "PBEsol": 0}}, "VASP's_error_in_b_in_HSE06_percent": 1}}}, "about_the_shells": "No symmetry was imposed on the runs. The approximate point group has those of the crystal's operations that keep the nearby atoms within 0.07 Å (0.2 Å in a flexible network, if its bonds match), and the main spins and their couplings within 15%, in HSE06 or on a mesh if one was run. Spins and tensors are averaged over it, since the supercell and its k-point often have less symmetry than the defect. Where they split like nuclei by more than that, the group found is too low. A shell is the nuclei of one element that lie about as far from the defect's middle and whose principal values match within about 5% of the largest, by symmetry or by chance. Its values are their mean, and its place, neighbours and axis are those of one of them. Only the defect's own atoms, those with the most spin and the most strongly coupled are given, and none that lies nearly as close to the defect's image in the next cell. The values are for one frozen structure, whose spin can be gathered on fewer atoms than ESR finds. A real centre that hops or tunnels between like distortions shows their average, and one on another of the host's sites may differ.", "approximate_point_group": "C3v", "shells": [{"nucleus": "⁵¹V", "count": 1, "role": "the defect's own and the one with the most spin in HSE06", "place_Å": "0.00 0.00 0.00", "neighbours": "4 Si at 2.42 to 2.53 Å and 6 Ge at 2.78 to 2.85 Å", "spin_on_each_atom": {"HSE06": 1.247, "DD-PBE0": 0.902, "r²SCAN": 1.02, "PBEsol": 0.702, "PBEsol on the mesh": 0.758}, "spin_in_its_sphere_in_HSE06": {"s": 0.009, "p": 0.009, "d": 1.152}, "isotropic_a_MHz": {"HSE06": -115, "DD-PBE0": -68.9, "PBEsol": -52.3, "PBEsol on the mesh": -58.3}, "core's_part_of_a_in_HSE06_MHz": -289, "axial_b_MHz": {"HSE06": 34.0, "DD-PBE0": 36.6, "r²SCAN": 23.6, "PBEsol": 32.7, "PBEsol on the mesh": 38.2}, "principal_values_in_HSE06_MHz": [-149, -149, -46.7], "axis_of_b_in_HSE06": "0.58 -0.58 -0.58", "quadrupole_coupling_eQVzz/h_MHz": {"HSE06": -1.77, "DD-PBE0": -2.01, "r²SCAN": -1.92, "PBEsol": -1.87, "PBEsol on the mesh": -2.11}, "η_in_HSE06": 0.0}, {"nucleus": "²⁹Si", "count": 3, "place_Å": "1.41 1.38 -1.42", "from_the_nearest_atom_with_the_most_spin_Å": 2.43, "neighbours": "4 Ge at 2.39 to 2.48 Å and 1 V at 2.43 Å", "spin_on_each_atom": {"HSE06": -0.012, "DD-PBE0": 0.004, "r²SCAN": -0.002, "PBEsol": 0.011, "PBEsol on the mesh": 0.01}, "spin_in_its_sphere_in_HSE06": {"s": -0.008, "p": -0.011, "d": 0.003}, "isotropic_a_MHz": {"HSE06": 76.0, "DD-PBE0": 38.2, "r²SCAN": 52.5, "PBEsol": 22.4, "PBEsol on the mesh": 24.9}, "axial_b_MHz": {"HSE06": 1.74, "DD-PBE0": 0.79, "r²SCAN": 1.34, "PBEsol": 0.17, "PBEsol on the mesh": 0.34}, "principal_values_in_HSE06_MHz": [79.5, 74.8, 73.8], "axis_of_b_in_HSE06": "0.70 0.18 -0.70"}, {"nucleus": "²⁹Si", "count": 1, "place_Å": "-1.46 1.46 1.47", "from_the_nearest_atom_with_the_most_spin_Å": 2.53, "neighbours": "4 Ge at 2.38 to 2.42 Å and 1 V at 2.53 Å", "spin_on_each_atom": {"HSE06": 0.001, "DD-PBE0": 0.015, "r²SCAN": 0.002, "PBEsol": 0.025, "PBEsol on the mesh": 0.024}, "spin_in_its_sphere_in_HSE06": {"s": -0.005, "p": -0.013, "d": 0.009}, "isotropic_a_MHz": {"HSE06": 41.1, "DD-PBE0": 29.4, "r²SCAN": 41.1, "PBEsol": 15.4, "PBEsol on the mesh": 17.8}, "axial_b_MHz": {"HSE06": 0.29, "DD-PBE0": -0.32, "r²SCAN": -0.9, "PBEsol": -0.45, "PBEsol on the mesh": -0.79}, "principal_values_in_HSE06_MHz": [41.7, 40.8, 40.8], "axis_of_b_in_HSE06": "0.58 -0.58 -0.58"}, {"nucleus": "⁷³Ge", "count": 1, "place_Å": "-2.84 2.84 2.83", "from_the_nearest_atom_with_the_most_spin_Å": 4.91, "neighbours": "4 Si at 2.38 to 2.40 Å", "spin_on_each_atom": {"HSE06": 0.02, "DD-PBE0": 0.025, "r²SCAN": 0.025, "PBEsol": 0.028, "PBEsol on the mesh": 0.025}, "spin_in_its_sphere_in_HSE06": {"s": 0.006, "p": 0.015, "d": -0.001}, "isotropic_a_MHz": {"HSE06": -21.9, "DD-PBE0": -23.6, "r²SCAN": -24.3, "PBEsol on the mesh": -24.0}, "axial_b_MHz": {"HSE06": -1.59, "DD-PBE0": -1.76, "r²SCAN": -1.84, "PBEsol": -1.9, "PBEsol on the mesh": -1.7}, "principal_values_in_HSE06_MHz": [-25.1, -20.3, -20.3], "axis_of_b_in_HSE06": "0.58 -0.58 -0.58"}, {"nucleus": "²⁹Si", "count": 6, "place_Å": "-1.40 -1.38 4.16", "from_the_nearest_atom_with_the_most_spin_Å": 4.6, "neighbours": "4 Ge at 2.39 to 2.40 Å", "spin_on_each_atom": {"HSE06": -0.006, "DD-PBE0": -0.002, "r²SCAN": -0.004, "PBEsol": 0.001, "PBEsol on the mesh": 0.0}, "spin_in_its_sphere_in_HSE06": {"s": -0.002, "p": -0.002}, "isotropic_a_MHz": {"HSE06": 14.6, "DD-PBE0": 8.78, "r²SCAN": 10.8, "PBEsol": 6.59, "PBEsol on the mesh": 5.55}, "axial_b_MHz": {"HSE06": 0.35, "DD-PBE0": 0.25, "r²SCAN": 0.27, "PBEsol": 0.21, "PBEsol on the mesh": 0.24}, "principal_values_in_HSE06_MHz": [15.3, 14.6, 14.0]}, {"nucleus": "²⁹Si", "count": 3, "place_Å": "-1.40 6.96 6.95", "from_the_nearest_atom_with_the_most_spin_Å": 9.93, "neighbours": "4 Ge at 2.40 Å", "spin_on_each_atom": {"HSE06": -0.001, "DD-PBE0": 0.0, "r²SCAN": 0.0, "PBEsol": 0.001, "PBEsol on the mesh": 0.001}, "spin_in_its_sphere_in_HSE06": {"s": -0.001}, "isotropic_a_MHz": {"PBEsol": 3.35, "PBEsol on the mesh": -0.38}, "axial_b_MHz": {"HSE06": -0.17, "DD-PBE0": -0.23, "r²SCAN": -0.23, "PBEsol": -0.32, "PBEsol on the mesh": -0.15}, "principal_values_in_HSE06_MHz": [7.11, 6.83, 6.45]}, {"nucleus": "²⁹Si", "count": 6, "place_Å": "-1.40 -6.93 4.17", "from_the_nearest_atom_with_the_most_spin_Å": 8.21, "neighbours": "4 Ge at 2.40 Å", "spin_on_each_atom": {"HSE06": -0.003, "DD-PBE0": -0.002, "r²SCAN": -0.003, "PBEsol": -0.001, "PBEsol on the mesh": -0.001}, "spin_in_its_sphere_in_HSE06": {"s": -0.001, "p": -0.001}, "isotropic_a_MHz": {"HSE06": 6.53, "DD-PBE0": 3.65, "r²SCAN": 5.05, "PBEsol": 2.49, "PBEsol on the mesh": 1.91}, "axial_b_MHz": {"HSE06": 0.17, "DD-PBE0": 0.1, "r²SCAN": 0.14, "PBEsol": 0.08, "PBEsol on the mesh": 0.08}, "principal_values_in_HSE06_MHz": [6.87, 6.44, 6.29], "axis_of_b_in_HSE06": "0.79 0.18 -0.59"}, {"nucleus": "⁷³Ge", "count": 3, "place_Å": "-0.03 2.78 0.03", "from_the_nearest_atom_with_the_most_spin_Å": 2.78, "neighbours": "4 Si at 2.40 to 2.48 Å and 1 V at 2.78 Å", "spin_on_each_atom": {"HSE06": 0.025, "DD-PBE0": 0.039, "r²SCAN": 0.04, "PBEsol": 0.042, "PBEsol on the mesh": 0.039}, "spin_in_its_sphere_in_HSE06": {"s": 0.001, "p": 0.02, "d": -0.003}, "isotropic_a_MHz": {"HSE06": -1.31, "DD-PBE0": -0.68, "r²SCAN": -3.14, "PBEsol": -0.46, "PBEsol on the mesh": 0.09}, "axial_b_MHz": {"HSE06": -2.77, "DD-PBE0": -2.94, "r²SCAN": -3.12, "PBEsol": -2.93, "PBEsol on the mesh": -2.74}, "principal_values_in_HSE06_MHz": [-6.84, 1.81, 1.12], "axis_of_b_in_HSE06": "0.70 0.09 -0.70"}], "agreement_between_methods": {"about": "Each is against HSE06. The overlap is 1 − Σ|s − s′|/Σ(|s| + |s′|) over all atoms, and is 1 where their spins are the same. The counts and the mean are over the shells above that have a principal value of 5 MHz or more in HSE06, and the mean is of the changes' sizes, in the principal value whose axis lies nearest to that of HSE06's largest.", "DD-PBE0": {"overlap_of_the_atoms'_spins": 0.76, "shells_with_the_same_sign_of_a": "8 of 8", "same_strongest_shell": true, "mean_change_in_the_largest_principal_value_percent": 30}, "r²SCAN": {"overlap_of_the_atoms'_spins": 0.85, "shells_with_the_same_sign_of_a": "8 of 8", "same_strongest_shell": false, "mean_change_in_the_largest_principal_value_percent": 27}, "PBEsol": {"overlap_of_the_atoms'_spins": 0.61, "shells_with_the_same_sign_of_a": "8 of 8", "same_strongest_shell": true, "mean_change_in_the_largest_principal_value_percent": 45}}, "host_crystal": {"space_group": "F-43m", "primitive_cell_Å": ["2.7734 -2.7734 0.0000", "-2.7734 0.0000 -2.7734", "2.7734 2.7734 0.0000"], "supercell_matrix": [[3, 6, 3], [3, 0, 3], [3, 0, -3]], "nearest_image_Å": 16.6}, "run_times": ["a rough start in PBEsol or PBEsol+U, an HSE06 relaxation, and the couplings in HSE06 and then in the three other methods, and in PBEsol on a mesh, in VASP (217 atoms): 9,684 s on 32 vCPUs (Intel Xeon).", "a rough start in PBEsol or PBEsol+U and an HSE06 relaxation of the other state, in VASP (217 atoms): 52,731 s on 32 vCPUs (Intel Xeon)."]}